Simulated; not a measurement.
{"formula": "SrAgGa3", "space_group": "I4mm", "property": "plasma frequency and Fermi velocity", "method": {"name": "r²SCAN", "program": "The DFT code and BoltzTraP2 26.3.1", "known_error": "In our tests on 28 metals, its plasma frequencies missed the measured ones by 13% in the median and were mostly too high, most of all in the magnets Fe and FeSn, at 1.7 and 2.6 times the measured."}, "notes": ["BoltzTraP2 interpolated the bands from 180 irreducible k-points. The sums over the Fermi surface are at 300 K, without spin–orbit coupling. The plasma frequency is Drude's, unscreened. All electrons are taken to have one mean free path λ, which isn't calculated. Correlations that make electrons heavier are left out."], "structure": {"cell": {"a": 4.343, "c": 11.306}, "sites": [["Sr", "2a", 0, 0, 0], ["Ag", "2a", 0, 0, 0.3821], ["Ga", "2a", 0, 0, 0.613], ["Ga", "4b", 0, 0.5, 0.2466]], "relaxed_in": "r²SCAN", "starting_structure": "a calculated one from the Alexandria database"}, "values": {"plasma_frequency_eV": 6.01, "rms_fermi_velocity_1e5_m_per_s": 9.35, "resistivity_times_mean_free_path_1e-16_ohm_m2": 13.0, "lowest_plasma_frequency_eV": 5.36, "highest_plasma_frequency_eV": 6.3, "resistivity_times_mean_free_path_along_best_axis_1e-16_ohm_m2": 11.6, "resistivity_times_mean_free_path_along_worst_axis_1e-16_ohm_m2": 17.2}, "ground_state": {"method": "r²SCAN", "program": "dft", "energy_above_hull_meV_per_atom": 21, "magnetic_order": "none"}, "notes_on_the_results": {"notes": ["The plasma frequency is 6.30 eV in the ab plane and 5.36 along c, with a root mean square of 6.01. On their own k-mesh, these sums have 0.34 states per eV and atom at the Fermi level.", "The resistivity times λ is 11.6 × 10⁻¹⁶ Ω m² in the ab plane and 17.2 along c, with a harmonic mean of 13.0.", "The remaining notes are on the crystal's structure and ground state.", "The crystal lies 21 meV per atom above another structure of this formula, one built by analogy with a form of SrCdGa₃, in space group I-4m2."]}, "run_times": {"this_property": ["r²SCAN single point with band energies, 3 runs (5 atoms, 400 k-points): from 14 s (bands at 87 k-points) to 42 s (bands at 320 k-points) on 4 vCPUs (Intel Xeon), summing to 86 s.", "BoltzTraP2, band interpolation and Boltzmann transport, 2 runs (5 atoms, 3 bands): 11 s (87 irreducible k-points) and 11 s (180 irreducible k-points) on 4 vCPUs (AMD EPYC).", "Together these used 7.2 vCPU-minutes."]}}